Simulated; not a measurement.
{"title": "Selective deposition: a molecule's loss from a full layer of SiMe₃(NHSiMe₃) [hexamethyldisilazane] on amorphous Al₂O₃ with 7.2 OH per nm², by H₂ [hydrogen]", "notation": "A star marks what is bound to the surface. Where an atom or a bond is called the face's, it may be the layer's.", "scope": "Only a few sorts of loss were searched, and “the by-product” is whatever leaves the layer. No other isomer of what leaves was searched.", "series": [{"series": "Selective deposition: a molecule's loss from a layer of SiMe₃(NHSiMe₃) [hexamethyldisilazane] on each surface, by H₂ [hydrogen]", "what_changes": "the surface"}, {"series": "Selective deposition: a molecule's loss from a layer of each inhibitor on amorphous Al₂O₃ with 7.2 OH per nm², by H₂ [hydrogen]", "what_changes": "the inhibitor"}, {"series": "Selective deposition: a molecule's loss from a layer of SiMe₃(NHSiMe₃) [hexamethyldisilazane] on amorphous Al₂O₃ with 7.2 OH per nm², by each co-reactant", "what_changes": "the co-reactant"}], "method": {"slab": "The slab was cut from a glass that the learned potential PET-MAD-S 1.6 quenched from the melt, and that r²SCAN+rVV10 relaxed to zero stress. Its lower part is held, and carries three split water molecules. That potential placed the water, and annealed the slab, and r²SCAN+rVV10 then chose among several forms. It carries a layer of SiC₃H₉ from SiMe₃(NHSiMe₃), held by Si–O bonds, in place of some of the face's H (SiMe₃(NHSiMe₃) + H* → SiC₃H₉* + SiC₃H₁₁N), with 3 in the cell, or 2.7 per nm². Learned potentials proposed that packing, and it's full by our own criterion. For each sort of loss up to three molecules were tried, from the half that the potential finds better held (or the nearest pairs, for a disulfide), and the easiest is given. A weaker one may go sooner, and the last ones later. For this record DFT relaxed all but the 52 held atoms of the slab's 147 (Al₃₆Si₃C₉H₃₈O₆₁), in a periodic cell of 10.36 by 10.70 Å at 90° (1.11 nm²) that is 30 Å high.", "dft": "Plane-wave PAW DFT, with a cutoff of 540 eV (around which the plane waves fade out), the Γ point alone, Gaussian smearing of 0.01 eV and a dipole correction. Each gas is one molecule in a box, at the same cutoff. Structures were converged on r²SCAN+rVV10's own forces, to 0.03 eV/Å unless a doubt says otherwise, by our optimiser, in which a learned potential only chooses the next point. Each energy is then a single point with a search for lower electronic states, magnetic ones included. The values in HSE06-D3(BJ), optB88-vdW, rev-vdW-DF2 and ωB97M-V are such single points on r²SCAN+rVV10's structures, and not those methods' own minima or saddles.", "search_for_poses": "The bound state is the lowest unreacted one that the searches for reactions met, so only places near the reacting sites were tried.", "search_for_reactions": "The sorts of reaction were chosen by rule, from the molecule's groups and the face's sites. Each was searched with the potential PET-MAD (PET-MAD-S 1.6, learned from r²SCAN without spin), with D3(BJ) added, from many docked starts at a few sites of each kind, by climbing from half-made bonds and by driving them. DFT followed the likeliest paths of the likeliest sorts, going by their tops and by how firmly their products are held. A product is its own path's, and a lower one may lie at another site. A saddle has a negative curvature in DFT, and was followed down on both sides. No barrier was searched for between the gas, the bound state and a path's own start. A lower path, or another reaction altogether, may exist.", "warnings": "The optimiser's points go through the program's interface for dynamics, which can warn of a trajectory's energy whenever the search jumps to an unrelated structure. A real change of electronic state at a given structure shows against its single point, and is then listed as a doubt.", "states": "All of these are r²SCAN+rVV10's, unless a key names another method. An atom's number is its place in the cell, and a bonded neighbour is any atom within about 1.3 times the sum of the covalent radii, which at a saddle can be a mere contact. Energies count from the surface before the step, with any arriving gas far away. An imaginary wavenumber is from DFT's curvature along a direction that the optimiser's model gave, so its size is a lower limit. A slab's gap and edges are those of the whole thin slab at its k-points, surface states and underside included, so they aren't the material's own. Where a molecule has no bound empty level, its LUMO is a state of its box. The dipole is the whole cell's, and is positive where its positive end is on top. Lists of vibrations hold the other atoms still, and so can give a smaller imaginary one. Positions are those of the molecule and the atoms that hold it, with the vacuum along +z."}, "known_errors": ["This method's transition states missed our check against measurements: r²SCAN+rVV10 put 18 of 19, mostly of small molecules on silicon and metals, lower against the gas than experiments do, and was off by 0.38 eV on average (76% of their mean size, or 3.7 decades in a rate at 250 °C), and rev-vdW-DF2 by 0.30 eV (59%). A second check judged r²SCAN+rVV10's mean errors by pass marks that we fixed beforehand. Its measurements are mostly of small molecules, and its desorptions mostly of weakly bound ones, near 200 K. The 55 free-energy barriers to desorption from metals were 22% off, mostly too high, which passes, but is no better than guessing one value for all (rev-vdW-DF2 was 30% off, mostly too low, and misses). Without Au and Ag r²SCAN+rVV10's error is 32%, which would miss. The 31 on bare oxides and graphite were 18% off, which passes (rev-vdW-DF2 was 29% off, and misses). The 20 prefactors of desorption were 1.5 decades off, mostly too high, which only just passes, but is no better than guessing one value for all. The 16 free-energy barriers to a first reaction on metals were 26% off, mostly too low, which misses (rev-vdW-DF2 was 26% off, mostly too low, and misses). The 14 free-energy barriers to a layer's decomposition on metals were 51% off, mostly too high, which misses, and is no better than guessing one value for all (rev-vdW-DF2 was 50% off, and misses). The worst was four times too high, in a perfect layer that left its fragments no free site, and 3 more layers gave no value. The 10 chances that a precursor reacts at a collision were 4.2 decades off, too high in 8, which misses, and is no better than guessing one value for all (rev-vdW-DF2 was 4.0 decades off, too high in 8, and misses). About half of those references are our estimates from the dose that saturates a face, whereas the calculation is for its best site. The 12 chances that H₂ or CH₄ reacts at a collision with a metal were 1.6 decades off, too high in 12, which passes (rev-vdW-DF2 was 1.0 decades off, too high in 10, and passes). The 43 full layers' densities were 27% off, which misses. On metals the outcome was right for 42 of 43 molecules that react on heating, and 18 of 27 that leave whole, which misses. Another 5 of its slowest cases hadn't ended. No rate was checked for a precursor of Mo, Ru or Hf, on a native oxide, or for any precursor on a layer.", "Outside the rates, energies are electronic ones, extrapolated to no smearing, with no zero-point, thermal or entropy terms and no spin–orbit coupling. They hold for this slab and coverage, and the slab's size wasn't varied for this case.", "The layer is one small, perfect patch, and its neighbours' rearranging adds noise to every energy. A molecule beside a gap, a step or an earlier loss may go much sooner. One that has made further bonds to the face or to its neighbours, which this layer leaves out, may go much later.", "These are calculated steps on ideal slabs, and no forecast of whether or where a film grows, even where the methods agree. A rule that we built on such steps called 22 of 50 published cases of selective deposition rightly (44%), where always saying “no selectivity” gets 25.", "The Al₂O₃ slab isn't in its lowest form. The values here count from the slab as it was prepared, unless they say otherwise."], "doubts": ["This is one patch of 1.1 nm² of one glass, whose sites differ from each other and from other patches'."], "binding": {"value": {"quantity": "adsorption energy, which is negative where it binds. With its sign turned it's the barrier to desorption, if none lies in the way of adsorption", "eV": {"r²SCAN+rVV10": -0.05, "HSE06-D3(BJ)": -0.07, "optB88-vdW": -0.08, "rev-vdW-DF2": -0.05, "ωB97M-V": -0.07}, "agreement": "The slab's 5 methods with dispersion agree on the sign, and span 0.03 eV, about a value near zero."}, "held_by": "no bond or hydrogen bond, going by distances", "shortest_distances_Å": {"its H to the face's Si": 3.18}, "states": {"the surface alone": {"bonded_neighbours_Å": {"O105": "Si109 1.62, Al75 1.73", "Si109": "O105 1.62, C114 1.87, C110 1.87, C118 1.87"}, "bader_charges_e": {"O105": -1.69, "Si109": 3.07}, "gap_eV": {"r²SCAN+rVV10": 4.24, "HSE06-D3(BJ)": 5.13}, "band_edges_from_the_vacuum_eV": {"r²SCAN+rVV10": {"highest_filled": -6.38, "lowest_empty": -2.14}, "HSE06-D3(BJ)": {"highest_filled": -7.05, "lowest_empty": -1.92}}, "dipole_e_Å": -0.26}, "the free molecule": {"bonded_neighbours_Å": {"H148": "H149 0.74", "H149": "H148 0.74"}, "bader_charges_e": {"H148": 0.0, "H149": 0.0}, "homo_lumo_gap_eV": {"r²SCAN+rVV10": 10.91, "HSE06-D3(BJ)": 11.49}}, "the bound molecule": {"bonded_neighbours_Å": {"O105": "Si109 1.62, Al75 1.73", "Si109": "O105 1.62, C114 1.87, C110 1.87, C118 1.87", "H148": "H149 0.74", "H149": "H148 0.74"}, "bader_charges_e": {"O105": -1.69, "Si109": 3.07, "H148": -0.03, "H149": 0.02, "sum over the atoms from the gas": 0.0}, "gap_eV": {"r²SCAN+rVV10": 4.23, "HSE06-D3(BJ)": 5.12}, "dipole_e_Å": -0.28}}, "vibrations": {"method": "r²SCAN+rVV10, harmonic, with imaginary wavenumbers written as negative", "moving_atoms": "H2", "zero_point_energy_less_the_reactants_eV": 0.06, "wavenumbers_per_cm": [4373, 343, 237, 205, 155, 91]}, "positions_Å": "Al75 9.22 2.51 15.83; O105 10.07 2.57 17.33; Si109 11.45 2.06 18.00; C110 12.15 0.72 16.90; C114 12.66 3.48 18.20; C118 11.21 1.33 19.71; H148 9.58 4.76 19.87; H149 9.67 4.40 19.22"}, "reactions": [{"sort": "the group's replacement by the co-reactant", "equation": "C₃H₉OSi* + H₂ → C₃H₁₀OSi + H*", "reacting_bonds": {"where_the_path's_search_began": "at an Al atom bonded to five O, for the second molecule that was tried", "bonds_to_form": ["H149–O107", "H148–Al73"], "bonds_to_break": ["H148–H149"], "bonds_free_to_break_or_stay": ["O107–Al73"]}, "outcome": "One saddle was found on the path.", "values": [{"quantity": "barrier, from the bound molecule to the highest saddle", "eV": {"r²SCAN+rVV10": 1.63, "HSE06-D3(BJ)": 1.59, "optB88-vdW": 1.77, "rev-vdW-DF2": 1.67, "ωB97M-V": 1.74}, "agreement": "The slab's 5 methods with dispersion span 0.18 eV, or 11% of r²SCAN+rVV10's value."}, {"quantity": "energy of the highest saddle, from the reactants apart", "eV": {"r²SCAN+rVV10": 1.57, "HSE06-D3(BJ)": 1.52, "optB88-vdW": 1.69, "rev-vdW-DF2": 1.62, "ωB97M-V": 1.67}, "agreement": "The slab's 5 methods with dispersion agree on the sign, and span 0.17 eV, or 11% of r²SCAN+rVV10's value."}, {"quantity": "reaction energy with all the products on the surface, from the reactants apart", "eV": {"r²SCAN+rVV10": 0.97, "HSE06-D3(BJ)": 0.87, "optB88-vdW": 1.04, "rev-vdW-DF2": 0.99, "ωB97M-V": 0.91}, "agreement": "The slab's 5 methods with dispersion agree on the sign, and span 0.17 eV, or 18% of r²SCAN+rVV10's value."}, {"quantity": "reaction energy with the by-product in the gas, from the reactants apart", "eV": {"r²SCAN+rVV10": 2.24, "HSE06-D3(BJ)": 2.22, "optB88-vdW": 2.39, "rev-vdW-DF2": 2.08, "ωB97M-V": 2.29}, "agreement": "The slab's 5 methods with dispersion agree on the sign, and span 0.31 eV, or 14% of r²SCAN+rVV10's value."}, {"quantity": "desorption energy of the by-product, which includes the surface's relaxation afterwards, with no barrier searched for", "eV": {"r²SCAN+rVV10": 1.27, "HSE06-D3(BJ)": 1.35, "optB88-vdW": 1.35, "rev-vdW-DF2": 1.09, "ωB97M-V": 1.38}, "agreement": "The slab's 5 methods with dispersion agree on the sign, and span 0.29 eV, or 23% of r²SCAN+rVV10's value."}], "states": [{"state": "the path's start", "is": "a minimum", "energy_eV": -0.01, "lengths_Å": {"H149–O107": 2.57, "H148–Al73": 4.25, "H148–H149": 0.74, "O107–Al73": 1.77}}, {"state": "the saddle", "is": "a saddle", "energy_eV": 1.57, "lengths_Å": {"H149–O107": 1.17, "H148–Al73": 1.78, "H148–H149": 1.1, "O107–Al73": 1.92}, "angles_deg": {"H148–H149–O107": 145, "Al73–O107–H149": 68, "H149–H148–Al73": 76, "O107–Al73–H148": 71}, "imaginary_wavenumber_per_cm": 983, "bonded_neighbours_Å": {"Al73": "H148 1.78, H149 1.84, O57 1.82, O82 1.91, O107 1.92, O76 1.94, O85 2.02", "O107": "H149 1.17, Si122 1.67, Al73 1.92", "H148": "Al73 1.78", "H149": "O107 1.17, Al73 1.84"}, "bader_charges_e": {"Al73": 2.59, "O107": -1.54, "H148": -0.61, "H149": 0.46}, "gap_eV": {"r²SCAN+rVV10": 4.6, "HSE06-D3(BJ)": 5.43}, "dipole_e_Å": 0.13}, {"state": "the path's end", "is": "a minimum", "energy_eV": 0.97, "lengths_Å": {"H149–O107": 0.97, "H148–Al73": 1.7, "H148–H149": 2.43, "O107–Al73": 2.01}, "bonded_neighbours_Å": {"Al73": "H148 1.70, O57 1.85, O76 1.90, O82 1.98, O85 1.98, O107 2.01", "O107": "H149 0.97, Si122 1.72, Al73 2.01", "H148": "Al73 1.70, Al65 1.85", "H149": "O107 0.97"}, "bader_charges_e": {"Al73": 2.58, "O107": -1.48, "H148": -0.79, "H149": 0.61}, "gap_eV": {"r²SCAN+rVV10": 4.45, "HSE06-D3(BJ)": 5.36}, "dipole_e_Å": 0.21, "other_bonds_since_the_reactants": "Al65–H148 formed"}, {"state": "the surface after the step", "is": "a minimum", "lengths_Å": {"H148–Al73": 1.69}, "bonded_neighbours_Å": {"Al73": "H148 1.69, O57 1.80, O76 1.85, O85 1.89, O82 1.94", "H148": "Al73 1.69, Al65 1.87"}, "bader_charges_e": {"Al73": 2.56, "H148": -0.79}, "gap_eV": {"r²SCAN+rVV10": 4.43, "HSE06-D3(BJ)": 5.36}, "band_edges_from_the_vacuum_eV": {"r²SCAN+rVV10": {"highest_filled": -6.33, "lowest_empty": -1.9}, "HSE06-D3(BJ)": {"highest_filled": -7.06, "lowest_empty": -1.7}}, "dipole_e_Å": -0.13, "other_bonds_since_the_reactants": "Al65–H148 formed"}, {"state": "the leaving gas", "is": "a molecule of SiC₃H₁₀O", "lengths_Å": {"H149–O107": 0.96}, "bonded_neighbours_Å": {"O107": "H149 0.96, Si122 1.66", "H149": "O107 0.96"}, "bader_charges_e": {"O107": -1.43, "H149": 0.58}, "homo_lumo_gap_eV": {"r²SCAN+rVV10": 6.59, "HSE06-D3(BJ)": 6.98}}], "vibrations_at_its_top": {"method": "r²SCAN+rVV10, harmonic, with imaginary wavenumbers written as negative", "moving_atoms": "C3H11AlOSi", "zero_point_energy_less_the_reactants_eV": 0.15, "wavenumbers_per_cm": [3111, 3103, 3096, 3095, 3087, 3073, 3017, 3010, 2998, 1906, 1672, 1464, 1456, 1451, 1445, 1440, 1435, 1346, 1274, 1267, 1266, 1122, 942, 892, 859, 851, 797, 762, 754, 693, 685, 666, 634, 549, 420, 381, 336, 315, 281, 262, 224, 211, 198, 180, 159, 134, 115, 68, 61, 46, -943]}, "positions_Å": {"the saddle": "O57 2.76 8.51 12.99; Al73 2.99 8.32 14.79; O76 3.46 6.44 14.91; O82 1.14 8.05 15.21; O85 3.49 10.27 14.69; O107 3.52 8.57 16.62; Si122 3.42 7.83 18.11; C123 4.57 6.37 18.14; H124 4.58 5.89 19.12; H125 4.29 5.62 17.40; H126 5.59 6.70 17.92; C127 3.93 9.06 19.42; H128 3.27 9.92 19.45; H129 4.95 9.42 19.23; H130 3.92 8.59 20.41; C131 1.63 7.36 18.38; H132 1.26 6.62 17.66; H133 0.98 8.25 18.33; H134 1.49 6.94 19.38; H148 4.77 8.34 14.87; H149 4.44 8.47 15.91", "the surface after the step": "O57 2.74 8.55 12.85; Al65 5.19 6.32 14.34; Al73 3.16 8.21 14.57; O76 3.49 6.44 15.00; O82 1.32 8.10 15.18; O85 3.66 9.96 15.07; H148 4.79 8.13 14.15"}}, {"sort": "the group's removal with the co-reactant", "equation": "C₃H₉Si* + H₂ → C₃H₁₀Si + H*", "reacting_bonds": {"where_the_path's_search_began": "with its hydrogen going to an O atom bonded to one Al and one Si, for the first molecule that was tried", "bonds_to_form": ["Si109–H148", "H149–O105"], "bonds_to_break": ["H148–H149", "Si109–O105"]}, "outcome": "One saddle was found on the path.", "values": [{"quantity": "barrier, from the bound molecule to the highest saddle", "eV": {"r²SCAN+rVV10": 2.19, "HSE06-D3(BJ)": 2.15, "optB88-vdW": 2.27, "rev-vdW-DF2": 2.18, "ωB97M-V": 2.29}, "agreement": "The slab's 5 methods with dispersion span 0.14 eV, or 6% of r²SCAN+rVV10's value."}, {"quantity": "energy of the highest saddle, from the reactants apart", "eV": {"r²SCAN+rVV10": 2.14, "HSE06-D3(BJ)": 2.08, "optB88-vdW": 2.19, "rev-vdW-DF2": 2.13, "ωB97M-V": 2.21}, "agreement": "The slab's 5 methods with dispersion agree on the sign, and span 0.13 eV, or 6% of r²SCAN+rVV10's value."}, {"quantity": "reaction energy with all the products on the surface, from the reactants apart", "eV": {"r²SCAN+rVV10": 1.06, "HSE06-D3(BJ)": 0.98, "optB88-vdW": 1.04, "rev-vdW-DF2": 1.0, "ωB97M-V": 1.06}, "agreement": "The slab's 5 methods with dispersion agree on the sign, and span 0.08 eV, or 8% of r²SCAN+rVV10's value."}, {"quantity": "reaction energy with the by-product in the gas, from the reactants apart", "eV": {"r²SCAN+rVV10": 1.42, "HSE06-D3(BJ)": 1.39, "optB88-vdW": 1.51, "rev-vdW-DF2": 1.25, "ωB97M-V": 1.49}, "agreement": "The slab's 5 methods with dispersion agree on the sign, and span 0.26 eV, or 18% of r²SCAN+rVV10's value."}, {"quantity": "desorption energy of the by-product, which includes the surface's relaxation afterwards, with no barrier searched for", "eV": {"r²SCAN+rVV10": 0.36, "HSE06-D3(BJ)": 0.4, "optB88-vdW": 0.47, "rev-vdW-DF2": 0.25, "ωB97M-V": 0.43}, "agreement": "The slab's 5 methods with dispersion agree on the sign, and span 0.22 eV, or 61% of r²SCAN+rVV10's value."}], "states": [{"state": "the saddle", "is": "a saddle", "energy_eV": 2.14, "lengths_Å": {"Si109–H148": 1.79, "H149–O105": 1.07, "H148–H149": 1.25, "Si109–O105": 1.79}, "angles_deg": {"H149–H148–Si109": 77, "O105–Si109–H148": 72, "H148–H149–O105": 131, "Si109–O105–H149": 81}, "imaginary_wavenumber_per_cm": 761, "bonded_neighbours_Å": {"O105": "H149 1.07, Al75 1.78, Si109 1.79", "Si109": "O105 1.79, H148 1.79, C114 1.88, C118 1.89, C110 1.92", "H148": "Si109 1.79", "H149": "O105 1.07"}, "bader_charges_e": {"O105": -1.56, "Si109": 2.99, "H148": -0.63, "H149": 0.54}, "gap_eV": {"r²SCAN+rVV10": 2.9, "HSE06-D3(BJ)": 3.6}, "dipole_e_Å": -0.51}, {"state": "the path's end", "is": "a minimum", "energy_eV": 1.06, "lengths_Å": {"Si109–H148": 1.49, "H149–O105": 0.96, "H148–H149": 2.95, "Si109–O105": 3.23}, "bonded_neighbours_Å": {"O105": "H149 0.96, Al75 1.73", "Si109": "H148 1.49, C114 1.87, C110 1.88, C118 1.88", "H148": "Si109 1.49", "H149": "O105 0.96"}, "bader_charges_e": {"O105": -1.42, "Si109": 2.9, "H148": -0.71, "H149": 0.57}, "gap_eV": {"r²SCAN+rVV10": 4.32, "HSE06-D3(BJ)": 5.22}, "dipole_e_Å": -0.39}, {"state": "the surface after the step", "is": "a minimum", "lengths_Å": {"H149–O105": 0.96}, "bonded_neighbours_Å": {"O105": "H149 0.96, Al75 1.73", "H149": "O105 0.96"}, "bader_charges_e": {"O105": -1.43, "H149": 0.57}, "gap_eV": {"r²SCAN+rVV10": 4.38, "HSE06-D3(BJ)": 5.29}, "band_edges_from_the_vacuum_eV": {"r²SCAN+rVV10": {"highest_filled": -6.58, "lowest_empty": -2.2}, "HSE06-D3(BJ)": {"highest_filled": -7.27, "lowest_empty": -1.98}}, "dipole_e_Å": -0.29}]}], "rates": {"about": "Rates are by transition-state theory, from each named method's energies on r²SCAN+rVV10's structures, with a value for each temperature. The spread is the range of the methods' logarithms. rev-vdW-DF2 and optB88-vdW are close kin, so their agreement shows little. Gases are ideal, with their translation, rigid rotation, symmetry number and spin. Calculated vibrations are r²SCAN+rVV10's harmonic ones, of the whole molecule and of the surface's light atoms that it engages. A small imaginary one counts as real, and any under 50 cm⁻¹ is raised to that. Estimated vibrations come from a rule of ours, which turns a gas's rigid motions into soft vibrations and is fitted to calculated ones, so their prefactors are only typical ones. On 919 calculated states, most of them outside that fit, it misses the free energy's thermal part by 12% on average (about 13-fold in a rate at 280 °C), and by far more with bulky ligands, so it's shifted to match a like calculated state where there is one. Every site is taken to cover 0.2 nm², to match the calculated one, to ignore its neighbours and to trap each molecule that strikes it while it's empty. Desorption follows from that by detailed balance. “At once” marks a constant over kT/h, about 10¹³ s⁻¹, where this theory fails and no spread is given. A reaction's rate is how fast an unreacted site is converted for good, if that were its only reaction. A layer's group that leaves as a molecule counts as lost only once it's in the gas. The rate includes the wait for a molecule, so it can't exceed the collisions, and methods that all reach that limit may still differ on the barrier. Tunnelling, other conformers and a weakly bound molecule's free gliding are left out, so the spread isn't the whole error. These are single steps on an ideal face, and not rates of growth.", "celsius": [150, 250, 350, 450], "gas_pressure_Pa": 10, "log10_collisions_with_a_site_per_second": [5.3, 5.2, 5.2, 5.1], "the_whole_molecule": {"vibrations": "calculated", "entropy_of_adsorption_J_per_mol_K_at_250_C_and_1_bar": -77, "desorption": {"log10_rate_constant_per_second": {"r²SCAN+rVV10": ["at once", "at once", "at once", "at once"], "rev-vdW-DF2": ["at once", "at once", "at once", "at once"], "optB88-vdW": ["at once", "at once", 13.1, 13.1], "HSE06-D3(BJ)": ["at once", "at once", "at once", 13.1], "ωB97M-V": ["at once", "at once", "at once", 13.1]}}, "log10_share_of_sites_taken_if_it_did_not_react": {"r²SCAN+rVV10": [-8.2, -8.2, -8.2, -8.1], "rev-vdW-DF2": [-8.2, -8.2, -8.2, -8.1], "optB88-vdW": [-7.9, -7.9, -7.9, -7.9], "HSE06-D3(BJ)": [-8.0, -8.0, -8.0, -8.0], "ωB97M-V": [-8.0, -8.0, -8.0, -8.0], "spread": [0.3, 0.3, 0.3, 0.2]}}, "reactions": [{"equation": "C₃H₉OSi* + H₂ → C₃H₁₀OSi + H*", "vibrations": "calculated", "over_its_transition_state_from_the_bound_molecule": {"log10_prefactor_per_second_at_250_C": 10.5, "arrhenius_activation_energy_eV_at_250_C": {"r²SCAN+rVV10": 1.62, "rev-vdW-DF2": 1.67, "optB88-vdW": 1.77, "HSE06-D3(BJ)": 1.58, "ωB97M-V": 1.74}, "log10_rate_constant_per_second": {"r²SCAN+rVV10": [-8.9, -5.2, -2.7, -0.9], "rev-vdW-DF2": [-9.4, -5.6, -3.0, -1.2], "optB88-vdW": [-10.6, -6.6, -3.8, -1.9], "HSE06-D3(BJ)": [-8.4, -4.8, -2.3, -0.6], "ωB97M-V": [-10.2, -6.3, -3.6, -1.7], "spread": [2.2, 1.8, 1.5, 1.3]}}, "log10_reverse_rate_constant_per_second": {"r²SCAN+rVV10": [7.0, 8.1, 8.9, 9.4], "rev-vdW-DF2": [6.7, 7.9, 8.7, 9.3], "optB88-vdW": [6.5, 7.7, 8.5, 9.1], "HSE06-D3(BJ)": [6.5, 7.7, 8.5, 9.1], "ωB97M-V": [5.2, 6.7, 7.7, 8.4], "spread": [1.8, 1.4, 1.2, 1.0]}, "desorption_of_its_by_product": {"log10_prefactor_per_second_at_250_C": 18.4, "arrhenius_activation_energy_eV_at_250_C": {"r²SCAN+rVV10": 1.15, "rev-vdW-DF2": 0.97, "optB88-vdW": 1.22, "HSE06-D3(BJ)": 1.23, "ωB97M-V": 1.25}, "log10_rate_constant_per_second": {"r²SCAN+rVV10": [4.7, 7.3, 9.1, 10.4], "rev-vdW-DF2": [6.8, 9.1, 10.5, 11.6], "optB88-vdW": [3.8, 6.6, 8.5, 9.8], "HSE06-D3(BJ)": [3.8, 6.6, 8.5, 9.8], "ωB97M-V": [3.4, 6.3, 8.2, 9.6], "spread": [3.4, 2.8, 2.3, 2.0]}}, "log10_chance_that_a_colliding_molecule_reacts_before_it_leaves": {"r²SCAN+rVV10": [-24.7, -19.4, -16.2, -14.2], "rev-vdW-DF2": [-23.2, -19.0, -16.4, -14.5], "optB88-vdW": [-26.4, -20.8, -17.3, -15.0], "HSE06-D3(BJ)": [-24.4, -19.2, -15.9, -13.8], "ωB97M-V": [-25.3, -20.0, -16.9, -14.8], "spread": [3.2, 1.8, 1.4, 1.2]}, "log10_rate_per_site_per_second_if_it_were_the_only_reaction": {"r²SCAN+rVV10": [-19.4, -14.2, -11.0, -9.1], "rev-vdW-DF2": [-17.9, -13.8, -11.2, -9.3], "optB88-vdW": [-21.2, -15.6, -12.1, -9.9], "HSE06-D3(BJ)": [-19.1, -14.0, -10.7, -8.7], "ωB97M-V": [-20.0, -14.8, -11.7, -9.7], "spread": [3.3, 1.8, 1.4, 1.2]}}, {"equation": "C₃H₉Si* + H₂ → C₃H₁₀Si + H*", "vibrations": "calculated and estimated", "over_its_transition_state_from_the_bound_molecule": {"log10_prefactor_per_second_at_250_C": 10.5, "log10_rate_constant_per_second": {"r²SCAN+rVV10": [-16.3, -11.1, -7.7, -5.2], "rev-vdW-DF2": [-16.1, -11.0, -7.6, -5.1], "optB88-vdW": [-17.2, -11.9, -8.3, -5.8], "HSE06-D3(BJ)": [-15.8, -10.8, -7.4, -4.9], "ωB97M-V": [-17.4, -12.0, -8.4, -5.9], "spread": [1.6, 1.2, 1.0, 1.0]}}, "log10_rate_per_site_per_second_if_it_were_the_only_reaction": {"r²SCAN+rVV10": [-24.5, -19.4, -15.9, -13.3], "rev-vdW-DF2": [-24.4, -19.2, -15.8, -13.2], "optB88-vdW": [-25.1, -19.8, -16.3, -13.7], "HSE06-D3(BJ)": [-23.8, -18.8, -15.4, -12.9], "ωB97M-V": [-25.3, -20.0, -16.4, -13.8], "spread": [1.5, 1.2, 1.0, 0.9]}}]}, "run_times": ["r²SCAN+rVV10 relaxation, with the learned potential PET-MAD choosing the steps, 9 runs (134 to 149 atoms): 47 to 222 s each on 16 vCPUs (AMD EPYC, Intel Xeon).", "r²SCAN+rVV10 single point, with a search for lower electronic states, 15 runs (134 to 149 atoms): 59 to 116 s each on 16 vCPUs (AMD EPYC, Intel Xeon).", "r²SCAN+rVV10 relaxation of a molecule in the DFT code, with the learned potential PET-MAD choosing the steps, 3 runs (2 to 15 atoms): 13 to 65 s each on 8 vCPUs (AMD EPYC, Intel Xeon).", "r²SCAN+rVV10 single point of a molecule in the DFT code, with a search for lower electronic states, 3 runs (2 to 15 atoms): 18 to 77 s each on 8 vCPUs (AMD EPYC, Intel Xeon).", "search for the step's paths with the learned potential PET-MAD and D3(BJ), 2 runs (149 atoms): 2,031 to 3,586 s each on 32 vCPUs (AMD EPYC, Intel Xeon).", "r²SCAN+rVV10 search for saddles and their ends in the DFT code, with the learned potential PET-MAD choosing the steps, 2 runs (149 atoms): 629 to 1,369 s each on 16 vCPUs (AMD EPYC, Intel Xeon).", "anneals by molecular dynamics, and relaxations with a learned potential, and not DFT, 2 runs (134 to 135 atoms): 45 to 64 s each on one shared H100.", "rev-vdW-DF2 single point of a molecule in the DFT code, with a search for lower electronic states, 3 runs (2 to 15 atoms): 10 to 53 s each on 8 vCPUs (AMD EPYC, Intel Xeon).", "optB88-vdW single point of a molecule in the DFT code, with a search for lower electronic states, 3 runs (2 to 15 atoms): 10 to 54 s each on 8 vCPUs (AMD EPYC, Intel Xeon).", "HSE06-D3(BJ) single point of a molecule in the DFT code, with a search for lower electronic states, 3 runs (2 to 15 atoms): 9 to 75 s each on 8 vCPUs (AMD EPYC, Intel Xeon).", "ωB97M-V single point of a molecule in the DFT code, with a search for lower electronic states, 3 runs (2 to 15 atoms): 25 to 201 s each on 8 vCPUs (AMD EPYC, Intel Xeon).", "rev-vdW-DF2 single point, with a search for lower electronic states (147 atoms): 51 s on 16 vCPUs (AMD EPYC).", "optB88-vdW single point, with a search for lower electronic states (147 atoms): 46 s on 16 vCPUs (AMD EPYC).", "HSE06-D3(BJ) single point, with a search for lower electronic states (147 atoms): 15 s on one H200.", "ωB97M-V single point, with a search for lower electronic states (147 atoms): 30 s on one H200.", "rev-vdW-DF2 single points on 4 structures in the DFT code, with a search for lower electronic states, 2 runs (149 atoms): 242 to 258 s each on 16 vCPUs (AMD EPYC).", "optB88-vdW single points on 4 structures in the DFT code, with a search for lower electronic states, 2 runs (149 atoms): 212 to 213 s each on 16 vCPUs (AMD EPYC, Intel Xeon).", "HSE06-D3(BJ) single points on 4 structures in the DFT code, with a search for lower electronic states, 2 runs (149 atoms): 46 to 68 s each on one H200.", "ωB97M-V single points on 4 structures in the DFT code, with a search for lower electronic states, 2 runs (149 atoms): 80 to 112 s each on one H200.", "r²SCAN+rVV10 force constants by finite differences in the DFT code, 9 runs (134 to 149 atoms): 88 to 1,066 s each on 16 vCPUs (AMD EPYC).", "r²SCAN+rVV10 force constants by finite differences in the DFT code, 2 runs (2 to 15 atoms): 25 to 1,050 s each on 8 vCPUs (AMD EPYC, Intel Xeon)."]}